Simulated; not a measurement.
{"formula": "TiO", "space_group": "C2/m", "property": "lattice thermal conductivity", "of": {"temperature_K": 300}, "method": {"name": "the phonons' Boltzmann equation with three-phonon, four-phonon and isotope scattering but none by electrons or spins, and wave-like tunnelling between branches, on forces from r²SCAN+U", "program": "The DFT code, phono3py 4.13 and FourPhonon 1.3, with our own scripts for the force constants", "known_error": "In our test of r²SCAN near 300 K on 44 crystals that are bonded in three dimensions, it lay typically 13% above single crystals' measured values and 50% above polycrystals', and one in ten was off by a factor of 2. None of those was a metal or a magnet, or held hydrogen."}, "notes": ["The conductivity is a mean over directions, for the perfect lattice as it is at 0 K, whether or not that survives to this temperature.", "The force constants were fitted to the forces in 64 randomly displaced supercells, without the long-range forces of Born charges, which need a gap.", "The forces are those of the antiferromagnetic state that was calculated, at 0 K. Heat that the spins carry is left out, and so is their scattering of phonons. That scattering would lower the lattice's part, above all where the spins are disordered.", "The strongest bonds set the cubic forces' share, which says little of a loosely held atom.", "The carriers' medians are weighted by the heat that each mode carries, and that of the free path needn't be the product of the other two. These medians follow whichever modes still carry the heat, so more scattering can raise them.", "Branches are counted from the lowest at each wavevector.", "The phonons' mesh has 990 wavevectors, and a listed mode's share of the heat is that of all its equivalent wavevectors together. The modes nearest Γ also stand for the longer waves that the mesh misses, so their shares, and those of the lowest frequencies, depend on the mesh.", "Tunnelling between branches is in the conductivity, and is left out of the shares of the heat and of the medians.", "The grains' walls are taken to scatter every phonon. The values by axis within one grain have the bulk crystal's tunnelling.", "An element's sites are numbered in the order in which the structure lists them.", "The heat capacity and the diffusivity too are the vibrations' alone.", "The supercells' electrons are smeared by 0.2 eV, which weakens any anomaly that comes from the Fermi surface.", "Wavevectors q are in the reciprocal axes of the conventional cell.", "The remaining notes are on the crystal's structure and ground state.", "A real form can lie above another if it is made at high pressure or temperature. DFT can also misrank two forms, as r²SCAN puts rutile above anatase, and hcp Co above bcc.", "r²SCAN+U can choose the wrong magnetic order, or give one to a crystal that really has none.", "A U can give moments to a compound with one d electron that really has none, as it does the metal SrVO₃, and VO₂, whose ions really pair."], "caution": "Some of these results are doubtful; see the notes after them.", "values": {"conductivity_W_per_m_K": 21, "conductivity_by_axis_W_per_m_K": {"a": 23, "b": 22, "c": 19}, "principal_conductivities_W_per_m_K": [19, 22, 23], "isotopically_pure_conductivity_W_per_m_K": 22, "conductivity_in_100_nm_grains_W_per_m_K": 12, "conductivity_by_axis_within_one_100_nm_grain_W_per_m_K": {"a": 12, "b": 13, "c": 10}, "frequency_below_which_heat_is_carried_in_100_nm_grains_cm-1": {"50%": 138, "90%": 266}, "percent_of_heat_by_the_lowest_three_branches_in_100_nm_grains": 73, "lattice_thermal_diffusivity_mm2_per_s": 7.2, "isochoric_heat_capacity_MJ_per_m3_K": 2.93, "heat_carriers": {"median_free_path_nm": 65, "median_speed_km_per_s": 4.2, "median_lifetime_ps": 13, "percent_of_heat_capacity_that_carries_half_the_heat": 1.2}, "frequency_below_which_heat_is_carried_cm-1": {"50%": 110, "90%": 218}, "percent_of_heat_by_frequency_cm-1": {"0 to 50": 16, "50 to 100": 28, "100 to 150": 30, "150 to 200": 14, "200 to 250": 5, "250 to 300": 3, "over 300": 4}, "percent_of_heat_by_branch": {"1": 36, "2": 23, "3": 25, "4": 3, "5": 2, "6": 2, "7 to 30": 10}, "modes_that_carry_the_most_heat": [{"branch": 1, "at": "q = (0, 0, 1/9)", "equivalent_wavevectors": 2, "frequency_cm-1": 28, "speed_km_per_s": 4.1, "lifetime_ps": 230, "percent_of_heat": 2.3}, {"branch": 1, "at": "q = (1/5, 0, 0)", "equivalent_wavevectors": 2, "frequency_cm-1": 33, "speed_km_per_s": 4.5, "lifetime_ps": 160, "percent_of_heat": 2.2}, {"branch": 1, "at": "q = (1/5, 0, −1/9)", "equivalent_wavevectors": 2, "frequency_cm-1": 37, "speed_km_per_s": 4.4, "lifetime_ps": 180, "percent_of_heat": 2.2}, {"branch": 3, "at": "q = (1/5, 0, 0)", "equivalent_wavevectors": 2, "frequency_cm-1": 61, "speed_km_per_s": 8.1, "lifetime_ps": 46, "percent_of_heat": 2.0}, {"branch": 1, "at": "q = (0, 1/11, 0)", "equivalent_wavevectors": 2, "frequency_cm-1": 31, "speed_km_per_s": 4.2, "lifetime_ps": 160, "percent_of_heat": 1.9}, {"branch": 3, "at": "q = (1/5, 1/11, 0)", "equivalent_wavevectors": 4, "frequency_cm-1": 84, "speed_km_per_s": 8.0, "lifetime_ps": 26, "percent_of_heat": 1.9}, {"branch": 2, "at": "q = (0, 1/11, 0)", "equivalent_wavevectors": 2, "frequency_cm-1": 33, "speed_km_per_s": 4.5, "lifetime_ps": 110, "percent_of_heat": 1.6}, {"branch": 3, "at": "q = (1/5, 1/11, −1/9)", "equivalent_wavevectors": 4, "frequency_cm-1": 87, "speed_km_per_s": 7.7, "lifetime_ps": 24, "percent_of_heat": 1.6}], "heat_capacity_weighted_anharmonic_linewidth_percent_of_frequency": 0.66, "cubic_forces_at_classical_thermal_displacements_percent_of_harmonic": 14, "four_phonon_percent_of_heat_carrying_phonons_scattering": 3, "tunnelling_percent_of_conductivity": 1}, "measured": ["Measured on TiO (cubic NaCl type, Fm-3m): thermal conductivity 11 W/(m K)."], "structure": {"cell": {"a": 9.487, "b": 4.188, "c": 5.884, "beta": 107.88}, "sites": [["Ti", "2a", 0, 0, 0], ["Ti", "4i", 0.3375, 0, 0.6697], ["Ti", "4i", 0.3565, 0, 0.1693], ["O", "2d", 0, 0.5, 0.5], ["O", "4i", 0.1753, 0, 0.3234], ["O", "4i", 0.1778, 0, 0.8497]], "relaxed_in": "r²SCAN+U (U = 1.4 eV on Ti)", "starting_structure": "a measured one from the Crystallography Open Database"}, "ground_state": {"method": "r²SCAN+U", "program": "dft", "energy_above_hull_meV_per_atom": 19, "magnetic_order": "antiferromagnetic"}, "notes_on_the_results": {"notes": ["The direction of the lowest principal value lies 1° from the normal to a and b.", "In r²SCAN+U the crystal has no gap, or one of under 0.1 eV. Heat that electrons carry, which is most of a good metal's, is left out, and so is their scattering of phonons. In our test, InAs, InSb and black phosphorus, whose calculated gaps are under 0.1 eV, came within 13% of their measured conductivities. Cu, TiC and θ-TaN came within 15% of the lattice's part in published calculations that have that scattering, but W was 4 times as high. Al was about 2 to 3.5 times as high as published even without it. TiN, HfN, TaC and NbC, which were checked for their high values, were 4 to 9 times as high as published lattice parts.", "The conductivity would be 4% higher without four-phonon scattering, and 1% higher in the relaxation-time approximation.", "Our own correction for the longest sound waves, which phono3py's mesh samples poorly, gives 11% of the conductivity.", "By the fitted force constants, the lowest optical mode at Γ is 206 cm⁻¹, with 95% of its kinetic energy on Ti (49% on Ti2 and 45% on Ti3); and the lowest mode of the waves that double the cell, at q = (0, 0, 1/2), is 101 cm⁻¹, moving the atoms mostly along b, with 83% of its kinetic energy on Ti (43% on Ti3 and 24% on Ti1) and 17% on O (13% on O3).", "A separate calculation of its harmonic spectrum, by frozen waves, found no imaginary mode at its own wavevectors.", "The remaining notes are on the crystal's structure and ground state.", "Another structure of this formula, one from the Materials Project in space group P-62m, lies 6 meV per atom below the crystal.", "The lowest calculated mixture of competing phases rests on the fitted energy of Ti, with which that metal's compounds are usually off by 0.1 eV for each of its atoms, and seldom by over 0.3. Alloys and other metal-rich compounds of Ti are left out in r²SCAN+U, and one of them might lower the mixture."]}, "run_times": {"this_property": ["Drawing of randomly displaced supercells: 2 s on 4 vCPUs (AMD EPYC).", "r²SCAN+U single point, 74 runs (spin-polarised): from 1.8 min (60 atoms, 36 k-points) to 15 min (80 atoms, 36 k-points) on 16 vCPUs (AMD EPYC), summing to 6.3 h.", "phono3py and FourPhonon, phonon Boltzmann transport with three-phonon scattering and randomly sampled four-phonon processes, after a fit of force constants to given forces (10 atoms, 990 three-phonon q-points): 5.7 min on 16 vCPUs (AMD EPYC).", "Together these used 103 vCPU-hours."]}}